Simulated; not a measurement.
{"material": "amorphous SiO₂/largely crystalline HfO₂ with an oxide layer of 75% Sc and 25% La", "family": "dipole layers between amorphous silica and largely crystalline hafnia", "design": {"dopant": "La", "codopant": "Sc", "share": 75}, "added_cations_1e14_per_cm2": {"La": 1.81, "Sc": 5.44}, "method": "Learned potentials made this structure. NEP89 quenched the two films, and PET-MAD relaxed them, and then, with every mass set to 25 u, melted the middle of the stack at 5000 K, held it at 3200 K for 4.5 ps, cooled it to 1400 K in 9 ps and then to 100 K, and relaxed it. r²SCAN at 500 eV (PAW, Γ point, dipole correction) then relaxed it for up to 12 steps, towards 0.12 eV/Å. Atoms tagged 0 stayed where the potentials put them, and those tagged 2 moved as one body. The undoped stacks' and crystalline oxides' values were calculated beforehand in the DFT code, with the same PAW files. A threshold shift is the vacuum step of a blank, which is the same stack with a layer of HfO₂, less this stack's.", "check_against_measurements": "This method missed its check: for six elements, differences between mean shifts were 0.32 V off, where 0.25 was allowed and predicting no change gives 0.44. That supports a large change's direction, and not its size. The other quantities are unchecked. Measured with Sc alone, in other stacks: −0.05 V for a whole film of its oxide, with fixed charge taken out (Adachi et al., ECS Transactions 11(4), 157, 2007).", "limits": "There is no silicon channel, gate metal or fixed charge, and the layer was put at the interface by hand. The potentials have no explicit long-range electrostatics. PET-MAD's energies favour large dipoles more than r²SCAN's do, so it probably exaggerates differences between layers. The slab's free faces can set its gap. The melt's height is fixed by an assumed volume for each oxide, which the added thickness mostly repeats.", "note": "This is one small glass. Its step scatters from glass to glass by 0.6 to 1.2 V, depending on the layer, so only the mean of many is a prediction. A state's shares are as the DFT code divides it among the atoms, and another division would give other shares.", "zero_of_the_shifts": "The blank only adds HfO₂ to HfO₂, which should shift nothing, yet its vacuum step lies 0.26 ± 0.05 V from that of the stack with no layer, for an unknown cause. So the zero of these shifts is unsure by about that much, and those from the blank were mostly more negative than the measured ones.", "threshold_shift_of_all_cells_V": {"mean": -0.344, "standard_error": 0.061, "cells": 128, "mean_from_the_stack_with_no_layer": -0.079}, "r2SCAN": {"vacuum_step_hafnia_less_silica_eV": -2.193, "slab_gap_eV": 3.945, "highest_filled_state_shares": {"Si": 0.03, "O": 0.94, "Hf": 0.0, "Sc": 0.02, "La": 0.01}, "lowest_empty_state_shares": {"Si": 0.0, "O": 0.33, "Hf": 0.37, "Sc": 0.29, "La": 0.01}, "threshold_shift_V": 0.327, "largest_force_left_eV_per_angstrom": 0.094, "dopants": {"La": {"effective_coordination_number": 5.17, "oxygen_bond_angstrom": 2.444, "share_of_its_oxygens_on_Si": 0.73, "share_of_its_oxygens_on_Hf": 0.36}, "Sc": {"effective_coordination_number": 4.58, "oxygen_bond_angstrom": 2.066, "share_of_its_oxygens_on_Si": 0.76, "share_of_its_oxygens_on_Hf": 0.24}}, "Si_O_Si_bridges": 37, "oxygens_on_one_Si": 23, "O_O_bonds": 0}, "structure_from_the_learned_potentials": {"cell_angstrom": [10.5, 10.5, 29.0], "elements": "Si O O O O Si O Si O O O O O O O O Si O O O O Si Si O Si Si Si Si O O O O O O O O O Si O O O Si Si O O O Si O Si Si Si Si O O Si O O O O O O O Si Si O O Si Si O Si O O O O O O O Hf O O O O O O Hf Hf Hf Hf Hf Hf Hf O O Hf Hf Hf Hf Hf Hf Hf Hf Hf Hf O O O O O Hf O O O Hf O O Hf O O O O O O O O O O O O O Hf O O Hf O O O O O Hf O O O O O Sc O O O O O Sc La Sc La O Sc Sc Sc O O O O O O", "tags": "00000110011001011111111110001000100000011011111001110100100101001111111022111212111212111222212111111221221221112122111222122212221122221112211211111111111111111111", "positions_angstrom": [[9.438, 1.567, 7.41], [3.667, 6.087, 7.569], [10.252, 8.343, 5.789], [7.912, 2.169, 7.563], [0.241, 3.894, 8.691], [1.793, 5.655, 11.227], [6.72, 2.626, 11.664], [0.986, 3.529, 7.318], [6.335, 0.138, 7.324], [4.139, 6.22, 14.45], [5.781, 0.178, 11.429], [3.45, 8.221, 9.093], [4.907, 9.695, 5.432], [0.082, 0.582, 11.492], [9.073, 8.654, 8.289], [9.173, 5.241, 15.643], [8.538, 6.575, 14.936], [3.978, 9.635, 12.996], [0.207, 5.073, 11.196], [5.442, 1.566, 13.668], [1.941, 6.81, 12.346], [3.465, 5.811, 16.124], [3.681, 0.138, 16.293], [2.707, 2.464, 13.05], [0.159, 5.295, 9.525], [6.342, 1.71, 7.68], [2.511, 9.424, 8.502], [1.383, 8.343, 5.993], [9.17, 7.051, 13.575], [2.467, 2.821, 7.44], [5.47, 8.047, 7.373], [5.261, 2.635, 6.863], [5.496, 4.137, 13.574], [9.355, 0.16, 6.629], [1.267, 4.969, 6.644], [10.402, 2.577, 6.554], [9.43, 6.233, 9.029], [3.481, 10.419, 5.844], [10.253, 1.352, 8.804], [1.809, 10.345, 9.607], [5.35, 6.612, 9.591], [2.72, 5.62, 6.323], [2.832, 2.881, 11.478], [5.8, 6.657, 12.487], [6.058, 1.772, 9.255], [2.237, 6.927, 16.051], [9.121, 2.37, 14.928], [7.583, 8.795, 6.044], [6.082, 9.27, 6.509], [5.692, 1.698, 10.78], [5.366, 10.435, 13.034], [9.137, 7.756, 9.62], [2.229, 6.995, 5.559], [10.312, 8.152, 10.635], [9.071, 9.065, 6.7], [2.196, 9.582, 5.274], [7.837, 2.996, 14.052], [1.453, 8.596, 7.599], [3.56, 4.339, 5.656], [7.748, 7.905, 10.412], [3.37, 10.364, 7.485], [1.666, 6.008, 9.613], [4.518, 7.212, 8.382], [3.714, 2.834, 6.343], [2.862, 1.336, 15.524], [6.943, 5.953, 14.774], [6.454, 2.827, 13.231], [5.588, 5.821, 13.793], [1.668, 2.307, 10.517], [0.739, 1.001, 10.088], [4.224, 2.29, 10.942], [3.457, 1.497, 5.413], [0.185, 9.706, 21.699], [3.689, 1.932, 21.908], [1.891, 8.556, 19.996], [9.232, 0.78, 14.696], [7.405, 0.821, 17.929], [7.188, 0.46, 23.288], [5.444, 3.337, 20.029], [7.184, 9.706, 21.701], [8.606, 2.71, 16.424], [5.342, 5.818, 19.627], [1.887, 3.302, 20.041], [5.436, 6.867, 23.719], [7.156, 4.758, 19.669], [3.687, 0.458, 23.287], [9.004, 2.037, 18.413], [7.141, 9.984, 19.585], [1.874, 7.206, 18.255], [1.936, 8.297, 22.184], [8.937, 3.05, 22.204], [8.934, 4.424, 23.673], [1.937, 1.61, 23.723], [8.972, 7.302, 18.224], [5.436, 8.297, 22.184], [0.157, 9.895, 19.591], [1.882, 1.888, 18.486], [5.575, 2.082, 17.999], [5.551, 7.259, 18.255], [3.638, 4.497, 19.554], [3.657, 9.754, 19.591], [7.185, 5.716, 23.298], [3.686, 5.717, 23.298], [8.89, 8.544, 19.944], [8.935, 6.866, 23.719], [5.435, 9.671, 23.651], [1.874, 5.882, 19.866], [1.934, 4.424, 23.672], [5.437, 3.049, 22.204], [4.996, 6.206, 16.67], [7.312, 5.953, 17.889], [1.918, 0.586, 19.968], [0.186, 5.716, 23.297], [3.009, 0.212, 17.801], [3.684, 4.457, 21.719], [0.187, 0.46, 23.287], [8.918, 0.572, 19.888], [9.03, 3.323, 20.009], [0.182, 8.5, 18.073], [0.185, 4.458, 21.717], [5.436, 4.425, 23.672], [7.186, 4.458, 21.718], [5.31, 0.543, 19.423], [0.186, 1.935, 21.908], [8.939, 9.669, 23.652], [1.935, 6.866, 23.717], [5.484, 8.582, 20.058], [3.686, 7.18, 21.902], [0.185, 7.18, 21.9], [8.936, 8.296, 22.184], [8.967, 5.87, 19.774], [0.382, 3.394, 17.929], [1.938, 3.049, 22.204], [8.937, 1.609, 23.726], [7.186, 7.18, 21.901], [7.188, 1.934, 21.909], [7.193, 3.383, 18.22], [5.529, 3.244, 16.195], [0.208, 4.749, 19.599], [5.439, 1.609, 23.726], [1.937, 9.671, 23.652], [3.67, 2.852, 18.224], [0.145, 5.967, 17.83], [3.681, 9.705, 21.699], [0.14, 7.803, 12.49], [1.18, 9.013, 13.71], [6.507, 9.663, 13.843], [8.565, 7.74, 16.086], [2.711, 4.38, 15.586], [2.896, 4.499, 11.45], [0.553, 4.532, 16.157], [1.013, 0.788, 13.555], [3.838, 2.908, 14.787], [7.499, 9.953, 15.802], [3.561, 9.23, 15.605], [5.964, 7.814, 10.948], [2.945, 8.153, 14.088], [7.179, 4.373, 16.366], [0.09, 3.031, 14.764], [7.126, 8.617, 18.022], [3.047, 5.454, 17.817], [0.136, 0.841, 18.046], [3.73, 8.174, 18.247], [5.238, 0.562, 16.539]]}, "structure_after_r2SCAN": {"cell_angstrom": [10.5, 10.5, 29.0], "elements": "Si O O O O Si O Si O O O O O O O O Si O O O O Si Si O Si Si Si Si O O O O O O O O O Si O O O Si Si O O O Si O Si Si Si Si O O Si O O O O O O O Si Si O O Si Si O Si O O O O O O O Hf O O O O O O Hf Hf Hf Hf Hf Hf Hf O O Hf Hf Hf Hf Hf Hf Hf Hf Hf Hf O O O O O Hf O O O Hf O O Hf O O O O O O O O O O O O O Hf O O Hf O O O O O Hf O O O O O Sc O O O O O Sc La Sc La O Sc Sc Sc O O O O O O", "tags": "00000110011001011111111110001000100000011011111001110100100101001111111022111212111212111222212111111221221221112122111222122212221122221112211211111111111111111111", "positions_angstrom": [[9.438, 1.567, 7.41], [3.667, 6.087, 7.569], [10.252, 8.343, 5.789], [7.912, 2.169, 7.563], [0.241, 3.894, 8.691], [1.782, 5.507, 11.213], [6.577, 2.277, 11.696], [0.986, 3.529, 7.318], [6.335, 0.138, 7.324], [3.748, 5.832, 14.374], [5.43, -0.069, 11.306], [3.45, 8.221, 9.093], [4.907, 9.695, 5.432], [-0.038, 0.501, 11.42], [9.073, 8.654, 8.289], [8.831, 4.783, 15.552], [8.175, 6.101, 14.842], [3.479, 9.558, 12.949], [0.134, 5.101, 11.197], [5.183, 1.201, 13.631], [1.882, 6.662, 12.313], [3.046, 5.338, 16.0], [3.323, -0.404, 16.193], [2.491, 2.136, 13.006], [0.142, 5.286, 9.509], [6.342, 1.71, 7.68], [2.511, 9.424, 8.502], [1.383, 8.343, 5.993], [8.798, 6.595, 13.478], [2.467, 2.821, 7.44], [5.47, 8.047, 7.373], [5.261, 2.635, 6.863], [5.142, 3.756, 13.52], [9.355, 0.16, 6.629], [1.267, 4.969, 6.644], [10.402, 2.577, 6.554], [9.43, 6.233, 9.029], [3.481, 10.419, 5.844], [10.253, 1.352, 8.804], [1.792, 10.315, 9.615], [5.337, 6.594, 9.594], [2.72, 5.62, 6.323], [2.7, 2.697, 11.501], [5.474, 6.311, 12.469], [5.986, 1.704, 9.245], [1.739, 6.359, 16.0], [8.767, 1.914, 14.876], [7.583, 8.795, 6.044], [6.082, 9.27, 6.509], [5.521, 1.483, 10.723], [4.959, 10.16, 12.889], [9.118, 7.748, 9.618], [2.229, 6.995, 5.559], [10.271, 8.075, 10.691], [9.071, 9.065, 6.7], [2.196, 9.582, 5.274], [7.481, 2.697, 14.124], [1.453, 8.596, 7.599], [3.56, 4.339, 5.656], [7.74, 7.828, 10.443], [3.37, 10.364, 7.485], [1.696, 5.886, 9.618], [4.518, 7.212, 8.382], [3.714, 2.834, 6.343], [2.509, 0.794, 15.416], [6.571, 5.517, 14.73], [6.157, 2.494, 13.22], [5.209, 5.436, 13.744], [1.553, 2.274, 10.471], [0.688, 0.942, 10.067], [4.098, 2.156, 10.932], [3.457, 1.497, 5.413], [-0.246, 9.135, 21.586], [3.258, 1.361, 21.794], [1.462, 7.995, 19.899], [8.761, 0.339, 14.563], [7.005, 0.287, 17.815], [6.757, -0.111, 23.175], [5.025, 2.763, 19.91], [6.753, 9.135, 21.588], [8.27, 2.206, 16.383], [4.917, 5.251, 19.51], [1.474, 2.727, 19.939], [5.005, 6.296, 23.606], [6.742, 4.227, 19.564], [3.256, -0.113, 23.173], [8.604, 1.481, 18.325], [6.722, 9.427, 19.461], [1.45, 6.648, 18.167], [1.505, 7.726, 22.07], [8.506, 2.479, 22.09], [8.504, 3.853, 23.559], [1.506, 1.039, 23.61], [8.552, 6.764, 18.11], [5.005, 7.726, 22.07], [-0.255, 9.343, 19.481], [1.48, 1.335, 18.372], [5.192, 1.565, 17.924], [5.135, 6.716, 18.154], [3.209, 3.945, 19.432], [3.236, 9.199, 19.477], [6.754, 5.146, 23.185], [3.254, 5.146, 23.184], [8.451, 7.981, 19.83], [8.504, 6.295, 23.605], [5.004, 9.1, 23.537], [1.456, 5.313, 19.785], [1.503, 3.853, 23.559], [5.006, 2.478, 22.091], [4.558, 5.69, 16.586], [6.896, 5.426, 17.786], [1.51, 0.021, 19.854], [-0.245, 5.145, 23.183], [2.614, -0.348, 17.684], [3.253, 3.886, 21.605], [-0.244, -0.111, 23.173], [8.499, 0.009, 19.789], [8.629, 2.761, 19.916], [-0.234, 7.956, 17.978], [-0.246, 3.887, 21.604], [5.005, 3.854, 23.559], [6.756, 3.888, 21.604], [4.895, -0.021, 19.302], [-0.245, 1.364, 21.795], [8.508, 9.098, 23.538], [1.504, 6.295, 23.604], [5.068, 8.018, 19.953], [3.255, 6.609, 21.788], [-0.246, 6.609, 21.787], [8.505, 7.725, 22.07], [8.542, 5.315, 19.671], [0.019, 2.862, 17.823], [1.507, 2.478, 22.09], [8.506, 1.038, 23.612], [6.755, 6.609, 21.787], [6.757, 1.364, 21.796], [6.807, 2.853, 18.133], [5.181, 2.741, 16.126], [-0.21, 4.187, 19.494], [5.008, 1.038, 23.612], [1.506, 9.1, 23.539], [3.261, 2.303, 18.098], [-0.28, 5.421, 17.758], [3.25, 9.134, 21.585], [-0.126, 7.319, 12.454], [0.811, 8.586, 13.703], [6.047, 9.184, 13.562], [8.18, 7.276, 15.984], [2.367, 3.891, 15.461], [2.792, 4.316, 11.556], [0.233, 4.097, 16.09], [0.752, 0.395, 13.486], [3.539, 2.408, 14.775], [7.04, 9.445, 15.608], [3.325, 8.658, 15.551], [5.986, 7.59, 11.078], [2.653, 7.845, 13.886], [6.853, 3.841, 16.258], [-0.255, 2.547, 14.715], [6.689, 8.089, 17.893], [2.611, 4.899, 17.718], [-0.268, 0.29, 17.95], [3.3, 7.614, 18.168], [4.861, 0.08, 16.429]]}, "run_times": ["melt and quench of 2 cells with the learned potential PET-MAD, 64 runs (164 atoms): 1,986 to 5,424 s each on 4 vCPUs (AMD EPYC, Intel Xeon).", "r²SCAN relaxation, 128 runs (164 atoms): 110 to 802 s each on 16 vCPUs (AMD EPYC, Intel Xeon).", "HSE06 single point, 4 runs (164 atoms): 373 to 626 s each on 16 vCPUs (AMD EPYC, Intel Xeon)."]}